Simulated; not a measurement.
{"formula": "Cd2SiO4", "space_group": "Fddd", "property": "the elastic constants, and the bulk, shear and Young's moduli, in a hybrid", "method": {"name": "small strains in a hybrid, starting from the crystal as relaxed in HSEsol", "program": "dft", "run_in": "HSEsol", "as_run": ["The DFT code strained the relaxed crystal in HSEsol. Its stresses are corrected for a coarse k-mesh by runs of r²SCAN."], "by_quantity": ["bulk modulus: HSEsol, Hill's mean"], "in_general": "The crystal is strained slightly along each independent direction, in the hybrid that relaxed it and its own magnetic order. Each cell's atoms are relaxed on a coarse k-mesh, and r²SCAN's change of stress on a fine one corrects for that, except in a magnetic or correlated insulator, or where a strain nearly closes r²SCAN's gap. The moduli are Hill's means at 0 K. The DFT code relaxes the crystal and each strained cell's atoms, and gives the stresses. Our own scripts combine them and fit the constants."}, "notes": ["The DFT code strained the relaxed crystal in HSEsol. Its stresses are corrected for a coarse k-mesh by runs of r²SCAN."], "values": {"bulk_modulus_in_GPa": 136, "shear_modulus_in_GPa": 47, "Young's_modulus_in_GPa": 128}, "structure": {"origin_choice": 2, "cell": {"a": 5.97, "b": 9.759, "c": 11.735}, "sites": [["Cd", "16f", 0.125, 0.4395, 0.125], ["Si", "8a", 0.125, 0.125, 0.125], ["O", "32h", 0.0309, 0.2705, 0.4491]], "relaxed_in": "HSEsol", "starting_structure": "a calculated one from the Materials Project"}, "notes_on_the_results": {"notes": ["Elastic constants in GPa (atoms relaxed under strains of about 1%, x along a and y in the plane of a and b): C₁₁ = 201, C₁₂ = 70.3, C₁₃ = 145, C₂₂ = 177, C₂₃ = 88.7, C₃₃ = 307, C₄₄ = 25.3, C₅₅ = 59.0, C₆₆ = 43.9.", "A polycrystal, by Hill's mean: bulk modulus 136 GPa, shear modulus 47.5 GPa, Young's modulus 128 GPa, Poisson's ratio 0.34.", "Held at HSEsol's lattice and not its own, and with its atoms relaxed, r²SCAN gives a bulk modulus of 146 GPa and a shear modulus of 46.7 GPa."]}, "run_times": {"this_calculation": ["r²SCAN relaxation in a fixed cell for the elastic constants, 7 runs (14 atoms, 5×5×5 k-mesh): from 7 s (4 steps) to 14 s (5 steps) on 16 vCPUs, summing to 64 s.", "HSEsol relaxation in a fixed cell for the elastic constants, 6 runs (14 atoms, 32 k-points): from 56 s (3 steps) to 10 min (5 steps) on 16 vCPUs, summing to 19 min.", "r²SCAN single point for the elastic constants, 12 runs (14 atoms): from 6 s (32 k-points) to 11 s (5×5×5 k-mesh) on 4 vCPUs (Intel Xeon), summing to 1.7 min.", "Together these used 5.4 vCPU-hours."]}}